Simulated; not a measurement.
{"formula": "BaHf4N6", "space_group": "Cmcm", "property": "refractive index and optical absorption", "method": {"name": "r²SCAN by independent particles, moved to HSE06's gap, without excitons, local fields, phonons or spin–orbit coupling", "program": "dft", "known_error": "In our tests on 54 crystals with direct gaps over 1.2 eV, it missed the refractive index measured below the gap by 3% on average, while Abbe numbers were about a quarter too high, and absorption near the edge was often only half the measured."}, "notes": ["The onsets share the error of HSE06's gap. In our tests on 150 semiconductors to which it gave 1 to 4 eV, HSE06 missed the measured gap by 0.3 eV on average, and was up to about 1 eV too narrow in ionic ones.", "Coordinates of k are in the reciprocal axes of the conventional cell."], "caution": "Some of these results are doubtful; see the notes after them.", "values": {"refractive_index_at_long_wavelengths": 2.84, "electronic_permittivity": 8.07, "refractive_index_at_589_nm": 3.08, "refractive_index_at_589_nm_by_polarisation": {"along a": 3.2, "along b": 3.09, "along c": 2.94}, "birefringence_at_long_wavelengths": 0.177, "birefringence_at_589_nm": 0.265, "abbe_number": null, "onset_of_direct_absorption_at_1_per_μm_eV": 1.43, "onset_above_band_gap_eV": 0.18, "onset_of_direct_absorption_at_10_per_μm_eV": 2.6, "direct_absorption_at_589_nm_per_μm": 2.2, "efficiency_of_an_ideal_solar_cell_0.5_μm_thick_by_direct_absorption_percent": 26.1}, "structure": {"cell": {"a": 3.228, "b": 10.766, "c": 17.15}, "sites": [["Ba", "4c", 0, 0.1504, 0.25], ["Hf", "8f", 0, 0.1019, 0.6364], ["Hf", "8f", 0, 0.369, 0.5451], ["N", "4a", 0, 0, 0], ["N", "4c", 0, 0.8457, 0.25], ["N", "8f", 0, 0.2634, 0.0783], ["N", "8f", 0, 0.4766, 0.6432]], "relaxed_in": "r²SCAN", "starting_structure": "a calculated one from the Alexandria database"}, "ground_state": {"method": "r²SCAN", "program": "dft", "energy_above_hull_meV_per_atom": 16, "magnetic_order": "none"}, "notes_on_the_results": {"notes": ["Every transition is moved up by 0.49 eV, which makes the least direct gap 1.25 eV, as in HSE06. That is also its band gap.", "The transition across r²SCAN's least direct gap, at the zone-boundary point k = (0, 1, 0), is weak: its Kane energy 2|p|²/m is 0.14 eV, as a mean over polarisations (0.41 along a, 0.00 along b and 0.00 along c). The first transition at that point whose mean Kane energy is 1 eV or more lies 1.63 eV higher.", "Some polarisation reaches 1 per μm at 1.26 eV, and at 2.46 eV all of them do, a spread of 1.20 eV. By axis, it is first reached at 1.26 eV along a, 1.47 eV along b and 2.46 eV along c. In between, the strongest absorption falls back to 1.9 per μm, at 1.70 eV.", "Up to 8 eV, the mean ε₂, smoothed, has peaks of 3.6 at 2.8 eV and 8.9 at 5.2 eV.", "Light of 589 nm lies above the direct gap, so the index there is the real part of a complex one, which we haven't tested and which can change fast with the wavelength. The mean index rises by 0.3510 from 656 to 486 nm, for an Abbe number of 5.9, which doesn't count, since the crystal absorbs at or near those wavelengths.", "Sunlight (AM1.5G) offers 37.8 mA/cm² above the band gap of 1.25 eV, of which a film 500 nm thick on a mirror, with no reflection at its front, absorbs 30.0. With only the radiative loss of a perfect absorber with that gap, a film's efficiency would be 26.1%.", "The remaining notes are on the crystal's structure and ground state.", "At its size, the gap in r²SCAN is typically 20 to 40% too narrow, by our tests, and can be under half the real one."]}, "run_times": {"this_property": ["HSE06 single point with band energies (22 atoms, 54 k-points, bands at 3 k-points): 54 s on 16 vCPUs (AMD EPYC).", "r²SCAN single point with independent-particle optics, 2 runs (22 atoms, 150 k-points): 30 s (1 k-point for the optics, 79 empty bands) and 17 min (115 empty bands) on 16 vCPUs (AMD EPYC).", "Together these used 5.0 vCPU-hours."]}}